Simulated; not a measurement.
{"formula": "KCuCrF6", "space_group": "P2_1/c", "property": "band gap and magnetic moments under pressure", "method": {"name": "r²SCAN+U (U = 1 eV on Cr), from cells of slightly less and more volume with the shape and atoms relaxed, at 0 K", "program": "dft", "known_error": "In our tests of r²SCAN on nine mostly stiff crystals without moments, the gap's dE/d ln V was on average 1.0 eV from the measured one and its dE/dP 7 meV per GPa, though a soft crystal's error per GPa can be many times that, and those tests say nothing of a magnet's slopes."}, "notes": ["The remaining notes are on the crystal's structure and ground state.", "r²SCAN+U can choose the wrong magnetic order, or give one to a crystal that really has none."], "caution": "Some of these results are doubtful; see the notes after them.", "values": {"gap_slope_with_pressure_meV_per_GPa": 1.8, "gap_slope_with_log_volume_eV": -0.08, "least_direct_gap_slope_with_log_volume_eV": -0.07, "log_moment_slope_with_log_volume": 0.06, "hydrostatic_bulk_modulus_GPa": 46.7}, "structure": {"cell": {"a": 7.285, "b": 9.916, "c": 6.717, "beta": 93.4}, "sites": [["K", "4e", 0.2424, 0.1139, 0.4987], ["Cu", "4e", 0.2525, 0.7349, 0.8227], ["Cr", "2a", 0, 0, 0], ["Cr", "2b", 0.5, 0, 0], ["F", "4e", 0.0254, 0.1683, 0.1312], ["F", "4e", 0.0745, 0.5869, 0.7448], ["F", "4e", 0.2456, 0.0188, 0.9127], ["F", "4e", 0.2442, 0.6676, 0.083], ["F", "4e", 0.4432, 0.5583, 0.7572], ["F", "4e", 0.4916, 0.6816, 0.4047]], "relaxed_in": "r²SCAN+U (U = 1 eV on Cr)", "starting_structure": "a measured one from the Crystallography Open Database"}, "ground_state": {"method": "r²SCAN+U", "program": "dft", "energy_above_hull_meV_per_atom": 0, "band_gap_eV": 1.31, "magnetic_order": "antiferromagnetic"}, "notes_on_the_results": {"notes": ["With 2% less and more volume (steps of 0.02 in ln V), and the shape and atoms relaxed, in the same magnetic order, the pressure changes by +1.00 and −0.87 GPa, which is a bulk modulus of 46.7 GPa. Each 1% of volume changes a by 0.23%, b by 0.42% and c by 0.37%, and the angles too.", "The r²SCAN+U gap changes by +2 meV when squeezed and by −2 meV when stretched, so dE/d ln V is −0.08 eV and dE/dP is 1.8 meV per GPa.", "The gap stays direct, so the least direct gap has nearly the same slope.", "The integral of the spin density's size, which is 0.45 μB per atom, changes by −0.12% when squeezed and by +0.11% when stretched, so d ln m/d ln V is 0.06.", "A slope of under 1 eV in the volume is within the method's error, so even its sign is unsure.", "The remaining notes are on the crystal's structure and ground state.", "In its magnetic order, a distortion shifts atoms by up to 0.02 Å, which is averaged out in the structure that is given.", "The crystal has moments on Cu, which has no U, and in our tests on such compounds the gap in r²SCAN+U was typically a third of HSE06's."]}, "run_times": {"this_property": ["r²SCAN+U relaxation in a fixed cell, 7 runs (72 atoms, 54 k-points, spin-polarised): from 6.7 min (3 steps) to 11 min (6 steps) on 16 vCPUs (AMD EPYC), summing to 61 min.", "r²SCAN+U single point with band energies, 3 runs (72 atoms, 54 k-points, spin-polarised): from 5.3 min to 6.2 min (both of those: bands at 68 k-points) on 16 vCPUs (AMD EPYC), summing to 17 min.", "Together these used 21 vCPU-hours."]}}